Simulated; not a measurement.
{"material": "amorphous Zr₅₂Hf₂₆Y₂₂ oxide", "family": "amorphous high-κ oxides", "design": {"base": "Zr", "second": "Y", "second_percent": 22, "third": "Hf", "third_percent": 26, "fourth": null, "fourth_percent": 0, "nitrogen": 0}, "nominal_atomic_percent": {"Hf": 9.0, "O": 65.4, "Y": 7.61, "Zr": 17.99}, "method": "One cell of this glass, which learned potentials quenched from the melt and DFT then relaxed. One cell's values scatter about the glass's. Springs kept the hot anions from pairing. So fast a quench leaves more disorder than a real glass has, and the composition may really crystallise or unmix. VASP then calculated the cells in r²SCAN+rVV10 at one k-point, without spin. A cell counts as relaxed if no force is over 0.15 eV/Å. A learned potential proposes how the ions follow a strain or a field, and directions in which it slides are pinned. That can leave one cell's modulus a fifth too high. The moduli are Voigt's averages, an upper bound. Neighbours are counted within 1.32 times the cation's usual distance to its three nearest anions, and their means are over the cations. The mean bond length averages each kind of bond's median. The formation energy is from the elements' crystals and molecules, whose runs had their own cutoff and k-meshes, with no correction. The electrons' responses are plain r²SCAN's. The spectrum is of independent electrons on a finer mesh, with the empty bands raised by HSE06's shift. Tauc's line is fitted where α is 30,000 to 200,000 per cm, and no gap is given where it ends well below the cells' lowest transitions. The index is at 633 nm, from ε∞ in a finite field, with that spectrum's dispersion.", "check_against_measurements": {"summary": "Against measurements on dense films and bulk glasses of oxides and oxynitrides, this method's mean error, and its root-mean-square error in a change, were: density 1% low and 5% (45 cases); Young's modulus 18% low and 21% (29 cases); index 1% high and 3% (34 cases); dielectric constant κ 3% low and 37% (76 cases); Tauc gap 13% low and 23% (31 cases, and 1 with no value). Over amorphous materials of all sorts, they were 1% high and 2% for 50 bond lengths, and 1% high and 13% for 53 coordination numbers. No formation energy or thermal conductivity was compared.", "properties": {"density": {"bar": "met", "least_change_taken_as_resolved": "12%"}, "Young's modulus": {"bar": "missed, with an error in a change of 21% (23% among films), against a bar of 11% and 64% for predicting no change", "least_change_taken_as_resolved": "26%"}, "refractive index": {"bar": "missed, with an error in a change of 4.1% among films, against a bar of 3.5% and 19% for predicting no change", "least_change_taken_as_resolved": "7%"}, "dielectric constant κ": {"bar": "missed, with an error in a change of 37% (45% among films), against a bar of 15% and 90% for predicting no change", "least_change_taken_as_resolved": "57%"}, "Tauc gap": {"bar": "missed, with an error in a change of 23%, against a bar of 9% and 39% for predicting no change", "least_change_taken_as_resolved": "26%"}, "mean bond length": {"bar": "missed, with an error in a change of 2.7% among films, against a bar of 2% and 22% for predicting no change", "least_change_taken_as_resolved": "4%"}, "mean coordination number": {"bar": "missed, with an error in a change of 13% (15% among films), against a bar of 10% and 69% for predicting no change", "least_change_taken_as_resolved": "17%"}}}, "known_limit": "In the comparison with measurements, five of nine films with much La or Zr had a calculated κ of 1.6 to 1.8 times the measured one, though two of LaLuO₃ had a third too little. So a rise in κ that comes from adding either may not be real.", "atoms_in_the_cell": {"Hf": 9, "O": 66, "Y": 8, "Zr": 18}, "density_g_per_cm3": 6.313, "youngs_modulus_gpa": 122.009, "mean_coordination": 6.4, "mean_bond_length_angstrom": 2.166, "formation_energy_ev_per_atom": -3.719, "bulk_modulus_gpa": 103.384, "shear_modulus_gpa": 46.808, "failures": [], "structure_from_the_learned_potential": {"cubic_cell_side_angstrom": 10.986, "positions_angstrom": {"Hf": [[5.539, 3.524, 1.831], [9.088, 5.325, 0.826], [6.966, 7.438, 6.622], [6.47, 6.751, 0.484], [2.297, 4.384, 6.066], [10.319, 3.111, 5.883], [3.346, 6.529, 0.779], [2.98, 9.661, 9.584], [10.198, 6.442, 6.138]], "O": [[8.497, 6.287, 7.477], [0.438, 1.633, 9.857], [8.232, 6.976, 1.701], [8.651, 0.443, 10.114], [4.925, 9.886, 9.833], [7.806, 6.012, 10.149], [8.72, 4.3, 5.592], [9.033, 3.452, 10.82], [6.855, 8.689, 0.22], [9.078, 9.665, 8.384], [4.027, 4.801, 1.68], [6.983, 4.903, 1.503], [2.96, 0.598, 8.687], [1.187, 10.056, 10.388], [1.074, 4.015, 9.959], [3.225, 3.999, 4.357], [4.794, 6.129, 10.364], [10.064, 8.753, 10.616], [9.799, 1.789, 4.447], [10.757, 7.701, 2.364], [3.666, 0.453, 0.55], [4.172, 8.03, 4.487], [9.283, 4.453, 2.682], [5.842, 4.261, 3.847], [6.43, 0.261, 0.35], [8.261, 0.123, 5.949], [4.136, 0.776, 5.417], [6.504, 10.188, 3.608], [2.55, 4.886, 8.113], [0.169, 4.887, 1.3], [2.798, 8.055, 8.43], [0.266, 10.844, 7.627], [3.701, 10.133, 3.056], [6.241, 0.657, 8.625], [2.247, 6.696, 2.652], [5.356, 6.381, 7.16], [0.67, 7.196, 5.023], [6.632, 2.02, 5.169], [7.162, 8.204, 8.579], [4.982, 7.335, 1.824], [8.907, 8.265, 5.832], [0.533, 4.485, 4.817], [1.701, 1.102, 4.095], [6.941, 6.778, 4.602], [1.323, 2.573, 6.797], [10.897, 4.876, 7.32], [3.08, 8.643, 0.472], [4.478, 2.06, 2.855], [9.385, 2.474, 7.532], [10.148, 5.882, 9.939], [3.812, 2.933, 9.611], [6.038, 2.72, 0.044], [9.816, 1.46, 1.44], [1.556, 6.809, 10.761], [5.601, 8.964, 6.456], [10.848, 7.452, 7.918], [1.297, 1.962, 1.745], [9.473, 6.362, 4.189], [7.261, 2.081, 2.458], [9.174, 10.421, 3.19], [2.999, 6.206, 5.754], [4.096, 3.393, 6.712], [6.817, 3.662, 8.232], [1.101, 10.078, 2.212], [2.857, 9.457, 5.947], [0.259, 10.172, 4.967]], "Y": [[5.046, 9.642, 1.265], [4.911, 4.646, 8.555], [4.252, 5.979, 3.77], [1.958, 0.394, 6.184], [8.645, 8.257, 3.377], [8.814, 4.367, 8.637], [7.333, 1.811, 7.199], [1.855, 8.691, 3.994]], "Zr": [[10.912, 0.603, 3.086], [4.861, 9.953, 4.795], [4.852, 1.218, 10.049], [1.993, 2.6, 8.814], [7.811, 0.792, 3.963], [7.924, 1.73, 0.56], [0.77, 8.549, 0.785], [7.832, 5.003, 3.926], [10.504, 10.754, 9.507], [0.262, 5.801, 3.176], [9.801, 9.992, 6.392], [0.105, 2.918, 0.499], [7.079, 10.014, 9.606], [3.802, 7.749, 6.696], [1.01, 5.95, 8.994], [9.107, 7.577, 9.137], [2.909, 0.925, 2.416], [4.713, 2.68, 4.922]]}}, "structure_relaxed_by_dft": {"cubic_cell_side_angstrom": 10.968, "positions_angstrom": {"Hf": [[5.533, 3.5, 1.832], [9.092, 5.335, 0.814], [6.95, 7.417, 6.615], [6.453, 6.719, 0.494], [2.301, 4.375, 6.049], [10.313, 3.105, 5.885], [3.332, 6.511, 0.784], [2.975, 9.648, 9.569], [10.146, 6.406, 6.114]], "O": [[8.472, 6.27, 7.467], [0.457, 1.63, 9.847], [8.216, 6.966, 1.694], [8.623, 0.478, 10.059], [4.919, 9.86, 9.82], [7.781, 5.99, 10.127], [8.742, 4.332, 5.581], [9.021, 3.46, 10.81], [6.842, 8.659, 0.218], [9.047, 9.652, 8.367], [4.029, 4.788, 1.681], [6.983, 4.895, 1.538], [2.959, 0.594, 8.657], [1.182, 10.038, 10.361], [1.048, 4.021, 9.92], [3.221, 3.981, 4.341], [4.777, 6.112, 10.346], [10.034, 8.752, 10.602], [9.775, 1.797, 4.442], [10.743, 7.703, 2.364], [3.648, 0.44, 0.534], [4.16, 8.009, 4.492], [9.318, 4.471, 2.673], [5.829, 4.235, 3.845], [6.422, 0.263, 0.355], [8.255, 0.11, 5.939], [4.148, 0.768, 5.429], [6.514, 10.141, 3.608], [2.55, 4.874, 8.101], [0.193, 4.893, 1.28], [2.772, 8.033, 8.418], [0.263, 10.826, 7.61], [3.706, 10.104, 3.054], [6.21, 0.641, 8.597], [2.244, 6.683, 2.647], [5.338, 6.35, 7.137], [0.643, 7.192, 5.018], [6.646, 2.032, 5.168], [7.136, 8.182, 8.56], [4.968, 7.32, 1.825], [8.862, 8.238, 5.811], [0.526, 4.493, 4.819], [1.712, 1.113, 4.095], [6.898, 6.742, 4.596], [1.31, 2.572, 6.774], [10.877, 4.869, 7.317], [3.069, 8.628, 0.474], [4.469, 2.044, 2.848], [9.38, 2.467, 7.531], [10.128, 5.895, 9.926], [3.798, 2.936, 9.618], [6.031, 2.724, 0.037], [9.8, 1.454, 1.431], [1.552, 6.804, 10.735], [5.593, 8.941, 6.452], [10.807, 7.45, 7.884], [1.296, 1.974, 1.751], [9.437, 6.361, 4.167], [7.248, 2.09, 2.457], [9.171, 10.407, 3.185], [2.975, 6.197, 5.731], [4.085, 3.377, 6.707], [6.812, 3.648, 8.214], [1.118, 10.077, 2.206], [2.864, 9.442, 5.937], [0.27, 10.157, 4.956]], "Y": [[5.043, 9.616, 1.269], [4.913, 4.635, 8.556], [4.262, 5.97, 3.766], [1.963, 0.394, 6.183], [8.616, 8.262, 3.366], [8.804, 4.361, 8.632], [7.332, 1.792, 7.201], [1.848, 8.663, 3.994]], "Zr": [[10.898, 0.609, 3.084], [4.853, 9.928, 4.794], [4.84, 1.211, 10.027], [1.995, 2.608, 8.796], [7.799, 0.789, 3.962], [7.915, 1.733, 0.554], [0.776, 8.539, 0.783], [7.811, 4.996, 3.899], [10.479, 10.755, 9.487], [0.249, 5.789, 3.172], [9.794, 9.951, 6.378], [0.114, 2.929, 0.5], [7.059, 9.991, 9.592], [3.794, 7.725, 6.689], [1.011, 5.96, 8.959], [9.085, 7.575, 9.125], [2.891, 0.906, 2.402], [4.71, 2.667, 4.915]]}}, "run_times": ["melt and quench on the learned potential PET-MAD-S 1.6 (with VASP's single points, to correct its pressure), 6 runs (96 to 101 atoms): 5,126 to 9,340 s each on 4 vCPUs (AMD EPYC, Intel Xeon).", "r²SCAN+rVV10 relaxation in VASP, 6 runs (96 to 101 atoms): 280 to 590 s each on 16 vCPUs (AMD EPYC, Intel Xeon).", "r²SCAN response to a field in VASP, 4 runs (96 to 101 atoms): 1,079 to 2,159 s each on 16 vCPUs (AMD EPYC, Intel Xeon).", "r²SCAN+rVV10 force constants in VASP, 4 runs (96 to 101 atoms): 342 to 514 s each on 16 vCPUs (AMD EPYC, Intel Xeon).", "r²SCAN+rVV10 elastic constants in VASP, 6 runs (96 to 101 atoms): 674 to 1,317 s each on 16 vCPUs (AMD EPYC, Intel Xeon).", "HSE06 levels in VASP, 4 runs (96 to 101 atoms): 209 to 471 s each on 16 vCPUs (AMD EPYC, Intel Xeon).", "r²SCAN optical spectrum in VASP, 4 runs (96 to 101 atoms): 516 to 1,154 s each on 16 vCPUs (AMD EPYC, Intel Xeon)."]}